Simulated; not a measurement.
{"formula": "Sr2Ca2Bi2O", "space_group": "I4/mmm", "property": "refractive index and optical absorption", "method": {"name": "r²SCAN with spin–orbit coupling, by independent particles, with the shift that would give HSE06's gap without the coupling, and without excitons, local fields or phonons", "program": "dft", "known_error": "In our tests it missed 15 measured gaps of compounds of Tl, Pb or Bi by 0.4 eV on average, mostly too low, and eight refractive indices were 4% too high."}, "notes": ["Each transition is smeared by 0.1 eV, which limits how well an onset is placed.", "The remaining notes are on the crystal's structure and ground state.", "Without spin–orbit coupling, the gap in r²SCAN+rVV10 of a compound of Pb, Bi or Po can be far wider than the real one, as it is in PbTe and Bi₂Te₃.", "With spin–orbit coupling a gap in r²SCAN+rVV10 is usually too narrow, so it needn't be nearer the real one than the gap without."], "caution": "Some of these results are doubtful; see the notes after them.", "values": {"refractive_index_at_long_wavelengths": 2.93, "electronic_permittivity": 8.6, "refractive_index_at_589_nm": 3.36, "refractive_index_at_589_nm_by_polarisation": {"across c": 3.27, "along c": 3.53}, "birefringence_at_long_wavelengths": 0.151, "birefringence_at_589_nm": 0.257, "abbe_number": null, "onset_of_direct_absorption_at_1_per_μm_eV": 0.98, "onset_above_band_gap_eV": 0.18, "onset_of_direct_absorption_at_10_per_μm_eV": 1.93, "direct_absorption_at_589_nm_per_μm": 13, "efficiency_of_an_ideal_solar_cell_0.5_μm_thick_by_direct_absorption_percent": 22.8}, "structure": {"cell": {"a": 4.817, "c": 17.079}, "sites": [["Sr", "4e", 0, 0, 0.1641], ["Ca", "4c", 0, 0.5, 0], ["Bi", "4e", 0, 0, 0.3653], ["O", "2a", 0, 0, 0]], "relaxed_in": "r²SCAN+rVV10", "starting_structure": "a calculated one, made by putting other elements into a structure from the Materials Project or the Crystallography Open Database and relaxing it with the learned potential PET-OMat"}, "ground_state": {"method": "r²SCAN+rVV10", "program": "dft", "energy_above_hull_meV_per_atom": 0, "magnetic_order": "none"}, "notes_on_the_results": {"notes": ["Every transition is moved up by 0.22 eV, which without the coupling would make the least direct gap 1.46 eV, as in HSE06. The coupling narrows r²SCAN's least direct gap by 0.52 eV, to 0.72 eV, which the shift makes 0.94 eV. It narrows r²SCAN's band gap by 0.52 eV, and the same change turns the 1.32 eV in HSE06 into 0.80 eV.", "Some polarisation reaches 1 per μm at 0.94 eV, and at 1.76 eV all of them do, a spread of 0.81 eV. By axis, it is first reached at 0.94 eV across c and 1.76 eV along c.", "Up to 8 eV, the mean ε₂, smoothed, has peaks of 11 at 3.0 eV and 9.2 at 4.6 eV.", "Light of 589 nm lies above the direct gap, so the index there is the real part of a complex one, which we haven't tested and which can change fast with the wavelength. The mean index rises by 0.0581 from 656 to 486 nm, for an Abbe number of 40.5, which doesn't count, since the crystal absorbs at or near those wavelengths.", "Sunlight (AM1.5G) offers 54.3 mA/cm² above the band gap of 0.80 eV, of which a film 500 nm thick on a mirror, with no reflection at its front, absorbs 47.9 by direct transitions. With only the radiative loss of a perfect absorber with that gap, a film's efficiency would be 22.8%.", "Without the coupling, by the same functional and shift, absorption would reach 1 per μm at 1.46 eV, which is 0.14 eV above its band gap of 1.32 eV; the spread between polarisations would be 0.73 eV; at 589 nm the absorption would be 6.5 per μm and the index 3.38; a film's efficiency would be 27.8%."]}, "run_times": {"this_property": ["r²SCAN single point, 2 runs (7 atoms): 5 s (75 k-points) and 7 s (243 k-points) on 4 vCPUs (AMD EPYC).", "r²SCAN single point with band energies, 2 runs (7 atoms, 75 k-points): 5 s (bands at 6 k-points) and 10 s (bands at 39 k-points) on 4 vCPUs (AMD EPYC).", "HSE06 single point (7 atoms, 72 k-points): 12 s on 16 vCPUs (AMD EPYC).", "r²SCAN+SOC single point with band energies (7 atoms, 75 k-points, with a search for the band edges over many further k-points): 9 s on 16 vCPUs (AMD EPYC).", "r²SCAN+SOC single point with independent-particle optics (7 atoms, 147 k-points, 9,408-point k-mesh for the optics, 112 empty bands): 12 min on 32 vCPUs (AMD EPYC).", "r²SCAN single point with independent-particle optics (7 atoms, 147 k-points, 9,408-point k-mesh for the optics, 56 empty bands): 99 s on 16 vCPUs (AMD EPYC).", "r²SCAN single point with independent-particle optics (7 atoms, 100 k-points, 56 empty bands): 69 s on 4 vCPUs (AMD EPYC).", "Together these used 7.1 vCPU-hours."]}}